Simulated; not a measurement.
{"formula": "IrN2Cl4", "space_group": "P-1", "property": "magnetic ground state among collinear orders", "method": {"name": "r²SCAN+rVV10", "program": "The DFT code, and the DFT code for spin–orbit coupling, in r²SCAN's locally collinear form", "known_error": "On oxides and halides that come out as metals without a U in our tests, it told rightly whether a magnet has a net moment or is an antiferromagnet in 25 of 44, and gave moments to 32 of 38 that have no magnetic order. Its competing phases and elements may have used any of our builds. Put on one zero, their energies agreed within 0.13 meV per atom in nine of ten, but about one magnetic run in fifty ended in another state."}, "notes": ["The moments are spins alone, and a site's is that within a sphere whose radius is about 0.4 of its atom's shortest bond. That holds only a third to three quarters of a 4d or 5d ion's spin.", "A label such as Cl1 counts that element's sites, in the structure's order.", "The values with spin–orbit coupling rest on a further run, with no atom moved and the spins started along c. All the others leave it out.", "The crystal's structure is within 0.1 Å of space group C2/m.", "The ground state's two gaps alone don't show whether spin–orbit coupling has inverted the bands.", "Without a U, r²SCAN+rVV10 can turn an insulating oxide or halide with moments into a metal.", "The magnetic orders were compared without spin–orbit coupling, which is strong on Ir, and can change which is lowest.", "r²SCAN+rVV10 can give a metal moments that are too large, or that the real one lacks, and can choose the wrong order."], "caution": "Some of these results are doubtful; see the notes after them.", "structure": {"cell": {"a": 3.48, "b": 6.122, "c": 7.711, "alpha": 79.32, "beta": 77.25, "gamma": 73.46}, "sites": [["Ir", "1a", 0, 0, 0], ["N", "2i", 0.0293, 0.521, 0.427], ["Cl", "2i", 0.1837, 0.9122, 0.714], ["Cl", "2i", 0.4035, 0.2652, 0.9258]], "relaxed_in": "r²SCAN+rVV10", "starting_structure": "a calculated one from the Alexandria database"}, "values": {"magnetic_order": "antiferromagnetic", "kind_of_order_is_decided_in_this_method": false, "net_moment_μB_per_formula_unit": 0.0, "site_moments_μB": {"Ir": [0.36, -0.36], "Cl1": [0.16, -0.16]}, "with_spin_orbit": {"sizes_of_spin_moments_μB": {"Ir": 0.34, "Cl": {"from": 0.0, "to": 0.14}}}, "without_it_on_the_same_k_points": {"sizes_of_spin_moments_μB": {"Ir": 0.36, "Cl": {"from": 0.0, "to": 0.16}}}, "list_of_orders": [{"order": "parallel spins", "energy_meV_per_magnetic_atom": 0}, {"order": "spins opposed in none of the Ir–Ir pairs at 3.50 Å, all at 6.12 Å and none at 7.67 Å", "energy_meV_per_magnetic_atom": 0.7}, {"order": "the ground state's order (spins opposed in half of the Ir–Ir pairs at 3.50 Å, 1/4 at 6.12 Å and 1/4 at 7.67 Å)", "energy_meV_per_magnetic_atom": 1.7}, {"order": "spins opposed in half of the Ir–Ir pairs at 3.50 Å, 1/4 at 6.12 Å and 3/4 at 7.67 Å", "energy_meV_per_magnetic_atom": 4.2}, {"order": "spins opposed in all of the Ir–Ir pairs at 3.50 Å, half at 6.12 Å and half at 7.67 Å", "energy_meV_per_magnetic_atom": 14.3}]}, "ground_state": {"method": "r²SCAN+rVV10", "program": "The DFT code, and the DFT code for spin–orbit coupling, in r²SCAN's locally collinear form", "energy_above_hull_meV_per_atom": 26}, "notes_on_the_results": {"notes": ["By their coarse meshes of k-points, the list's energies can be several meV off.", "The magnetic order is undecided, since the lowest states are too close to rank with confidence. One of them has a net moment of 1.0 μB per formula unit, and the values are for another. Spins are opposed in half of the Ir–Ir pairs at 3.48 Å. The spins form (100) layers 3.3 Å apart, two up and two down.", "This is the lowest state found from 12 collinear starts. The list's distances and energies, per Ir, are from rougher runs with fewer k-points, on the structure relaxed from parallel spins. With the two compared states relaxed and with the full k-points, this state lies 0.5 meV per Ir below parallel spins. The list leaves out further states, from +6.1 up.", "In its magnetic order, a distortion shifts atoms by up to 0.02 Å, which is averaged out in the structure that is given.", "The run with the coupling has a gap of 0.05 eV, and the ground state has none without it, where one under 0.05 eV counts as none. The spins' common axis was held where it started, and another may be lower in energy. The DFT code warned that the run with the coupling may be on a saddle point, so there may be a lower state.", "With spin–orbit coupling, Ir's spin density can point many ways within each atom, and r²SCAN has no unique form for that. The run with it takes the locally collinear form, which follows the spin's direction at each point. The gap and Ir's spin can depend strongly on that choice, and on the code. The projected form, which is the DFT code's default and takes only the spin along one axis, tends to give narrower gaps, and the multicollinear form wider ones. None is known to be the most accurate.", "The integral of the spin density's size, whatever its direction, is 0.93 μB per formula unit with the coupling and 0.93 without it."]}}